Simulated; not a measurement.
{"material": "amorphous Hf₀.₇Si₀.₃O₁.₄₅N₀.₃₆ on GaN", "family": "amorphous insulators on GaN and silicon carbide", "design": {"channel": "GaN", "host": "Hf", "guest": "Si", "share": 0.3, "nitrogen": 0.2}, "what": "one cell of amorphous Hf₀.₇Si₀.₃O₁.₄₅N₀.₃₆", "formula": "Hf26N14O53Si11", "method": "Quenched from the melt with the learned potential PET-MAD, which also gave the vibrations, and relaxed with its cell in r²SCAN (our DFT code). The gap with vibrations is from one snapshot, so its difference from the gap at rest is noisy. A gap is at Γ. It passes over one filled level for every 20 anions, and up to as many empty ones that are spread over fewer than ten atoms. The optical permittivity is from r²SCAN in VASP.", "check_against_measurements": {"summary": "Barriers for holes were compared with 18 photoemission values from three groups, mostly of simple oxides on GaN. A change of insulator within one group's values was 0.63 eV off, against 1.03 eV for predicting no change, but among the metal oxides alone it was hardly better than predicting no change. Barriers for electrons failed the same check (1.6 eV off, no better than no change), and oxynitrides, the interface's own dipole and the other properties are unchecked.", "properties": {"barrier for holes": {"bar": "missed, with an error in a change of 0.63 eV, where 0.5 was allowed and predicting no change gives 1.03", "least_change_taken_as_resolved": "0.65 eV"}}, "failed": {"barrier for electrons": "an error in a change of 1.63 eV, against a bar of 0.50 and 1.60 for predicting no change"}}, "known_limit": "Against 12 measured cases on GaN and SiC, ten of this method's conduction edges were within about 0.8 eV, as often high as low. MgO's was about 3 eV too low, and that of an oxide of Al and Ti 1.5 eV too high. So a change in the barrier for electrons between insulators was no better than predicting none.", "caveats": ["By our own rule, a cell is partly crystallised if its cations' strongest Bragg peak is over half a perfect crystal's. Glassy ones have 0.15 to 0.4 of it, and some lie between.", "The hybrid's gaps of these glasses can miss those of real films by about 2 eV either way. Silica's is 9.9 eV against a measured 8.9 (Afanas'ev and Stesmans, 2000), and MgO's barriers on GaN are 2.3 eV for holes and 0.1 for electrons, against a measured 1.2 and 2.8 (Supardan and colleagues, 2019)."], "quench_ps": 14.4, "partly_crystallised": false, "density_g_cm3": 6.941, "optical_permittivity_zz": 3.77, "gap_ev": {"r2scan": 3.808, "hse06": 4.686, "dielectric_dependent_pbe0": 5.562, "dielectric_dependent_pbe0_with_vibrations": 5.293}, "cations": {"Hf": {"anions_around": 5.731, "median_bond_angstrom": 2.107}, "Si": {"anions_around": 4.0, "median_bond_angstrom": 1.648}}, "largest_force_left_ev_angstrom": 0.044, "structure_from_learned_potential": {"lattice_angstrom": [[11.286, 0.0, 0.0], [0.0, 11.286, 0.0], [0.0, 0.0, 11.286]], "sites_fractional": [["O", 0.6981, 0.6522, 0.4571], ["Hf", 0.6391, 0.2625, 0.4906], ["Hf", 0.4171, 0.4516, 0.4681], ["O", 0.8749, 0.329, 0.6709], ["Hf", 0.9621, 0.2596, 0.5262], ["O", 0.8094, 0.2858, 0.4296], ["O", 0.7599, 0.583, 0.9988], ["Hf", 0.6012, 0.1187, 0.8149], ["O", 0.7604, 0.4961, 0.76], ["O", 0.2748, 0.205, 0.6978], ["Hf", 0.1893, 0.9016, 0.1843], ["O", 0.3322, 0.4354, 0.8929], ["N", 0.9843, 0.8593, 0.5525], ["O", 0.5842, 0.7657, 0.168], ["Si", 0.8997, 0.4509, 0.7485], ["Hf", 0.2859, 0.6438, 0.2482], ["O", 0.0866, 0.8017, 0.8032], ["O", 0.5456, 0.4092, 0.966], ["Hf", 0.7751, 0.8324, 0.769], ["O", 0.3213, 0.7851, 0.7425], ["O", 0.1996, 0.6185, 0.9485], ["Hf", 0.8989, 0.2023, 0.8227], ["O", 0.5318, 0.9671, 0.122], ["O", 0.1509, 0.5496, 0.3404], ["N", 0.7287, 0.9119, 0.5946], ["O", 0.5824, 0.5373, 0.2369], ["O", 0.1801, 0.9376, 0.365], ["O", 0.8073, 0.6978, 0.6549], ["O", 0.153, 0.4066, 0.0362], ["O", 0.1507, 0.0122, 0.7841], ["Hf", 0.6461, 0.5978, 0.6454], ["Si", 0.4125, 0.2126, 0.6671], ["Si", 0.4517, 0.0823, 0.0777], ["O", 0.6019, 0.8635, 0.3717], ["O", 0.0773, 0.3786, 0.4927], ["N", 0.1192, 0.7423, 0.2268], ["O", 0.6195, 0.9397, 0.8155], ["Si", 0.1621, 0.1164, 0.6848], ["O", 0.8951, 0.0831, 0.5315], ["Hf", 0.5053, 0.8009, 0.8034], ["O", 0.3388, 0.1083, 0.4021], ["O", 0.3345, 0.5325, 0.1163], ["N", 0.3728, 0.897, 0.5111], ["N", 0.3476, 0.8063, 0.1938], ["O", 0.3214, 0.0581, 0.1358], ["Si", 0.4651, 0.4199, 0.8449], ["Hf", 0.338, 0.2092, 0.2644], ["O", 0.1808, 0.7137, 0.5575], ["Si", 0.2561, 0.4967, 0.9995], ["Hf", 0.2415, 0.7779, 0.9054], ["Hf", 0.7049, 0.9204, 0.2337], ["O", 0.8872, 0.8166, 0.9168], ["Hf", 0.8416, 0.7679, 0.4899], ["Si", 0.0514, 0.1728, 0.2361], ["N", 0.9523, 0.2664, 0.1785], ["Hf", 0.1063, 0.5451, 0.5306], ["O", 0.285, 0.5099, 0.5659], ["O", 0.4798, 0.1026, 0.9408], ["Hf", 0.5573, 0.9455, 0.5226], ["Si", 0.4671, 0.8275, 0.1067], ["N", 0.8646, 0.0161, 0.7685], ["N", 0.729, 0.3593, 0.1111], ["O", 0.1785, 0.2345, 0.2192], ["N", 0.9643, 0.5671, 0.1609], ["Hf", 0.9847, 0.4071, 0.0719], ["Hf", 0.8743, 0.6923, 0.0545], ["O", 0.7454, 0.0853, 0.2046], ["O", 0.5128, 0.5199, 0.7579], ["Hf", 0.558, 0.3861, 0.1655], ["O", 0.4469, 0.2794, 0.5457], ["O", 0.9641, 0.6433, 0.4096], ["Hf", 0.3645, 0.7237, 0.5579], ["Hf", 0.7831, 0.2488, 0.2425], ["O", 0.8101, 0.8105, 0.154], ["Hf", 0.5736, 0.6788, 0.3335], ["Hf", 0.0017, 0.9812, 0.4165], ["Hf", 0.7287, 0.4216, 0.9402], ["O", 0.6153, 0.301, 0.3178], ["O", 0.5881, 0.4537, 0.5314], ["N", 0.4214, 0.8038, 0.965], ["O", 0.8472, 0.9015, 0.3602], ["Hf", 0.0107, 0.9549, 0.8925], ["O", 0.6531, 0.7119, 0.8222], ["N", 0.9177, 0.3913, 0.8929], ["Si", 0.2736, 0.9954, 0.4604], ["N", 0.4081, 0.632, 0.3959], ["N", 0.1673, 0.0325, 0.5611], ["O", 0.1422, 0.8931, 0.0072], ["O", 0.7254, 0.2315, 0.8779], ["Hf", 0.1321, 0.8595, 0.6444], ["O", 0.4816, 0.2859, 0.7767], ["O", 0.0472, 0.0301, 0.2087], ["O", 0.9988, 0.5278, 0.6792], ["O", 0.9892, 0.122, 0.945], ["Si", 0.8009, 0.0382, 0.6304], ["O", 0.3888, 0.373, 0.3116], ["O", 0.5977, 0.0986, 0.4496], ["Si", 0.0372, 0.6273, 0.2806], ["O", 0.481, 0.0856, 0.6754], ["O", 0.478, 0.2105, 0.1437], ["O", 0.7088, 0.154, 0.6499], ["O", 0.0271, 0.1629, 0.3808], ["O", 0.0438, 0.1979, 0.6913], ["N", 0.5306, 0.7415, 0.6228]]}, "structure_after_r2scan": {"lattice_angstrom": [[11.409, 0.011, -0.069], [0.011, 11.22, -0.025], [-0.069, -0.025, 11.203]], "sites_fractional": [["O", 0.6984, 0.6494, 0.4579], ["Hf", 0.638, 0.266, 0.4885], ["Hf", 0.4123, 0.4497, 0.4713], ["O", 0.8728, 0.3292, 0.6692], ["Hf", 0.9589, 0.2597, 0.5242], ["O", 0.8062, 0.284, 0.428], ["O", 0.7675, 0.5839, 0.9983], ["Hf", 0.6028, 0.1197, 0.8173], ["O", 0.7582, 0.4958, 0.7572], ["O", 0.2774, 0.2037, 0.6994], ["Hf", 0.1912, 0.8978, 0.1861], ["O", 0.3331, 0.4348, 0.887], ["N", 0.9868, 0.8556, 0.5497], ["O", 0.584, 0.767, 0.1709], ["Si", 0.897, 0.4522, 0.7475], ["Hf", 0.2887, 0.6375, 0.2488], ["O", 0.0906, 0.8034, 0.8036], ["O", 0.547, 0.4173, 0.9617], ["Hf", 0.7779, 0.8318, 0.7721], ["O", 0.3273, 0.7857, 0.7447], ["O", 0.2052, 0.6196, 0.9487], ["Hf", 0.8992, 0.2023, 0.8214], ["O", 0.5282, 0.9698, 0.1286], ["O", 0.1548, 0.5483, 0.3419], ["N", 0.7334, 0.9101, 0.5952], ["O", 0.5726, 0.5398, 0.2388], ["O", 0.1787, 0.9375, 0.3659], ["O", 0.8085, 0.6975, 0.6567], ["O", 0.1552, 0.4039, 0.0282], ["O", 0.1509, 0.0147, 0.7856], ["Hf", 0.6464, 0.5998, 0.6437], ["Si", 0.4134, 0.2116, 0.6678], ["Si", 0.4488, 0.0835, 0.078], ["O", 0.6055, 0.8644, 0.3747], ["O", 0.0679, 0.3808, 0.4861], ["N", 0.123, 0.738, 0.2251], ["O", 0.625, 0.9406, 0.8197], ["Si", 0.1622, 0.1193, 0.686], ["O", 0.8969, 0.0816, 0.533], ["Hf", 0.5097, 0.8018, 0.8078], ["O", 0.3307, 0.1144, 0.4004], ["O", 0.3375, 0.5241, 0.1146], ["N", 0.3747, 0.9024, 0.5082], ["N", 0.349, 0.8019, 0.1971], ["O", 0.3197, 0.0575, 0.1339], ["Si", 0.4654, 0.4242, 0.8406], ["Hf", 0.3285, 0.2116, 0.2598], ["O", 0.1854, 0.7123, 0.5599], ["Si", 0.2586, 0.4941, 0.9953], ["Hf", 0.2457, 0.7798, 0.9053], ["Hf", 0.7055, 0.9185, 0.2352], ["O", 0.8923, 0.8177, 0.9191], ["Hf", 0.8418, 0.7665, 0.4912], ["Si", 0.0442, 0.1689, 0.2309], ["N", 0.9458, 0.2637, 0.173], ["Hf", 0.1075, 0.5433, 0.5326], ["O", 0.2788, 0.4965, 0.5679], ["O", 0.4806, 0.1007, 0.9408], ["Hf", 0.5599, 0.9469, 0.5261], ["Si", 0.4669, 0.8288, 0.111], ["N", 0.8702, 0.0144, 0.7697], ["N", 0.7206, 0.3608, 0.1119], ["O", 0.1696, 0.2315, 0.2134], ["N", 0.97, 0.5619, 0.1603], ["Hf", 0.9906, 0.4032, 0.0689], ["Hf", 0.881, 0.6921, 0.0558], ["O", 0.7433, 0.0844, 0.2026], ["O", 0.5072, 0.5257, 0.7516], ["Hf", 0.5532, 0.3879, 0.1638], ["O", 0.4465, 0.2773, 0.546], ["O", 0.9669, 0.6417, 0.4082], ["Hf", 0.3665, 0.7324, 0.5606], ["Hf", 0.7804, 0.2493, 0.2408], ["O", 0.8091, 0.8054, 0.1557], ["Hf", 0.5701, 0.68, 0.3386], ["Hf", 0.0004, 0.9803, 0.415], ["Hf", 0.7289, 0.4217, 0.942], ["O", 0.6117, 0.3022, 0.3166], ["O", 0.5859, 0.4523, 0.5322], ["N", 0.4226, 0.8081, 0.967], ["O", 0.8469, 0.9007, 0.3608], ["Hf", 0.0149, 0.9572, 0.895], ["O", 0.6544, 0.7107, 0.8224], ["N", 0.9162, 0.3928, 0.8926], ["Si", 0.2716, 0.9993, 0.4604], ["N", 0.4067, 0.6311, 0.4018], ["N", 0.1658, 0.0346, 0.561], ["O", 0.1481, 0.8941, 0.0079], ["O", 0.7278, 0.2304, 0.8811], ["Hf", 0.1321, 0.8602, 0.6436], ["O", 0.4832, 0.2879, 0.7763], ["O", 0.0434, 0.0245, 0.2057], ["O", 0.9966, 0.5279, 0.6795], ["O", 0.9931, 0.1264, 0.9443], ["Si", 0.8034, 0.0371, 0.6316], ["O", 0.3806, 0.3735, 0.3137], ["O", 0.5966, 0.0996, 0.451], ["Si", 0.0413, 0.6244, 0.2812], ["O", 0.4827, 0.0845, 0.6774], ["O", 0.4697, 0.2151, 0.1416], ["O", 0.7114, 0.1517, 0.6537], ["O", 0.0209, 0.1622, 0.3767], ["O", 0.0455, 0.2017, 0.6912], ["N", 0.5346, 0.7501, 0.6213]]}, "run_times": ["r²SCAN and HSE06 on the channel's crystal in our DFT code (4 atoms): 11 s on 16 vCPUs (Intel Xeon).", "melt, quench and vibrations of the glass with PET-MAD, 6 runs (104 atoms): 2,120 to 2,513 s each on 4 vCPUs (AMD EPYC).", "r²SCAN relaxation of the glass in our DFT code, 6 runs (104 atoms): 270 to 1,382 s each on 16 vCPUs (Intel Xeon).", "levels of the glass in our DFT code, once with HSE06 and twice with dielectric-dependent PBE0, 6 runs (104 atoms): 652 to 1,276 s each on 16 vCPUs (Intel Xeon).", "melt and quench of the insulator on the channel with PET-MAD, 10 runs (289 atoms): 601 to 1,875 s each on 16 vCPUs (AMD EPYC, Intel Xeon).", "r²SCAN relaxation of the stack in our DFT code, 10 runs (379 atoms): 541 to 1,577 s each on 16 vCPUs (Intel Xeon)."]}